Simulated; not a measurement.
{"formula": "CoSiF6·6H2O", "space_group": "P-1", "property": "effective masses", "method": {"name": "r²SCAN+U+rVV10 without spin–orbit coupling or phonons, as the bare bands' conductivity masses, averaged over each edge's carriers at 300 K", "program": "The DFT code and BoltzTraP2 26.3.1"}, "notes": ["A carrier's mass is the harmonic mean over directions.", "The distance to the next band is the least at one k-point, among the states within 0.1 eV of the edge.", "A density-of-states mass is that of one band with both spins which would hold as many carriers.", "The moments are held in their order, which a real crystal may have lost at 300 K. Another order, even of nearly the same energy, can halve or double a heavy mass.", "Values are capped at 50 mₑ. A heavier mass is only rough, and the interpolation's noise can make it far too light.", "These masses can depend strongly on the U, and with the same U two codes differed by a quarter in one of our tests. Real carriers in such a crystal may hop as small polarons, which are left out.", "Coordinates of k are in the reciprocal axes of the conventional cell.", "The remaining notes are on the crystal's structure and ground state.", "In our tests on oxides, the gap in r²SCAN with a U missed measured ones by 0.5 eV on average, and was about as often too wide as too narrow.", "r²SCAN+U+rVV10 can choose the wrong magnetic order, or give one to a crystal that really has none.", "With a U, an order of the d orbitals can distort a crystal far more than it really does."], "caution": "Some of these results are doubtful; see the notes after them.", "structure": {"cell": {"a": 6.084, "b": 6.104, "c": 6.195, "alpha": 96.16, "beta": 96.8, "gamma": 95.95}, "sites": [["Co", "1a", 0, 0, 0], ["H", "2i", 0.0637, 0.42, 0.1862], ["H", "2i", 0.1702, 0.6834, 0.7629], ["H", "2i", 0.1899, 0.0645, 0.4162], ["H", "2i", 0.2263, 0.8237, 0.3183], ["H", "2i", 0.3157, 0.2312, 0.8227], ["H", "2i", 0.4193, 0.202, 0.0626], ["Si", "1h", 0.5, 0.5, 0.5], ["O", "2i", 0.0653, 0.687, 0.8695], ["O", "2i", 0.1259, 0.9373, 0.3117], ["O", "2i", 0.3115, 0.1362, 0.9387], ["F", "2i", 0.2772, 0.342, 0.5654], ["F", "2i", 0.3406, 0.5677, 0.279], ["F", "2i", 0.4317, 0.7225, 0.6548]], "relaxed_in": "r²SCAN+U+rVV10 (U = 2.3 eV on Co)", "starting_structure": "a calculated one from the Materials Project"}, "values": {"electron_mass_mₑ": "over 50", "electron_masses_by_direction_mₑ": {"at 11° from c": "over 50", "at 10° from the normal to the ac plane": "over 50", "at 7° from the normal to the bc plane": "over 50"}, "electron_density_of_states_mass_mₑ": 21, "effective_density_of_conduction_states_at_300_K_per_cm3": 2.4e+21, "conduction_bottom_at": "zone-boundary point k = (0.5, −0.5, 0)", "distance_to_the_next_conduction_band_of_its_spin_eV": 0.78, "distance_to_the_conduction_bottom_of_the_other_spin_eV": 0.73, "hole_mass_mₑ": "over 50", "hole_masses_by_direction_mₑ": {"along c": 37, "at 3° from the normal to the ac plane": "over 50", "at 4° from the normal to the bc plane": "over 50"}, "hole_density_of_states_mass_mₑ": 18, "effective_density_of_valence_states_at_300_K_per_cm3": 2e+21, "valence_top_at": "zone-boundary point k = (0.5, 0.5, −0.5)", "distance_to_the_next_valence_band_of_its_spin_eV": 0.03, "distance_to_the_valence_top_of_the_other_spin_eV": 0.5}, "ground_state": {"method": "r²SCAN+U+rVV10", "program": "dft", "energy_above_hull_meV_per_atom": 0, "magnetic_order": "ferromagnetic", "kind_of_order_is_decided_in_this_method": false}, "notes_on_the_results": {"notes": ["Electrons, whose edge lies at the zone-boundary point k = (0.5, −0.5, 0): 250 mₑ at 11° from c, 490 at 10° from the normal to the ac plane and 700 at 7° from the normal to the bc plane, with a harmonic mean of 410. Their density-of-states mass, that of one band with both spins which would hold as many carriers as all their valleys do, is 20.7 mₑ. At the edge's own wavevector, the next band of its spin lies 1.30 eV higher. Among the states within 0.1 eV of the edge, that vertical distance falls to about 0.78 eV. The other spin's edge lies about 0.73 eV higher.", "Holes, whose edge lies at the zone-boundary point k = (0.5, 0.5, −0.5): 36.7 mₑ along c, 310 at 3° from the normal to the ac plane and 1300 at 4° from the normal to the bc plane, with a harmonic mean of 96. Their density-of-states mass, that of one band with both spins which would hold as many carriers as all their valleys do, is 18.3 mₑ. At the edge's own wavevector, the next band of its spin lies 0.08 eV lower. Among the states within 0.1 eV of the edge, that vertical distance falls to about 0.03 eV. The other spin's edge lies about 0.50 eV lower.", "The remaining notes are on the crystal's structure and ground state.", "The crystal's relaxation moved far from the starting structure.", "The crystal's relaxation began in space group R-3 with 26 atoms in the primitive cell, and didn't keep that symmetry.", "The magnetic order is undecided, since the lowest states are too close to rank with confidence."], "on_the_method": {"known_error": "We have no test on magnets or on crystals of molecules or on bands as narrow as its electrons' and holes', whose masses depend strongly on the functional and the U, and whose real carriers often hop as small polarons."}}, "run_times": {"this_property": ["r²SCAN+U+rVV10 single point with band energies, 4 runs (26 atoms, 192 k-points, spin-polarised): from 24 s (bands at 40 k-points) to 40 s (bands at 320 k-points) on 16 vCPUs (AMD EPYC), summing to 2.2 min.", "BoltzTraP2, band interpolation and Boltzmann transport (26 atoms, 3 bands, 126 irreducible k-points): 2 s on 4 vCPUs (Intel Xeon).", "Together these used 36 vCPU-minutes."]}}